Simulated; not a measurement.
{"formula": "SnAs4S7", "space_group": "P2_1/m", "property": "refractive index and optical absorption", "method": {"name": "r²SCAN+rVV10 by independent particles, moved to HSE06's gap, without excitons, local fields, phonons or spin–orbit coupling", "program": "dft", "known_error": "In our tests on 54 crystals with direct gaps over 1.2 eV, it missed the refractive index measured below the gap by 3% on average, while Abbe numbers were about a quarter too high, and absorption near the edge was often only half the measured."}, "notes": ["Local fields would lower the index and the absorption most for light polarised perpendicular to its chains.", "Coordinates of k are in the reciprocal axes of the conventional cell."], "caution": "Some of these results are doubtful; see the notes after them.", "structure": {"cell": {"a": 10.969, "b": 3.619, "c": 14.017, "beta": 104.45}, "sites": [["Sn", "2e", 0.1181, 0.25, 0.2802], ["As", "2e", 0.426, 0.25, 0.8906], ["As", "2e", 0.5505, 0.25, 0.6317], ["As", "2e", 0.8319, 0.25, 0.0363], ["As", "2e", 0.8478, 0.25, 0.4785], ["S", "2e", 0.0106, 0.25, 0.6108], ["S", "2e", 0.0341, 0.25, 0.8964], ["S", "2e", 0.2656, 0.25, 0.4627], ["S", "2e", 0.3946, 0.25, 0.0432], ["S", "2e", 0.5569, 0.25, 0.3186], ["S", "2e", 0.7182, 0.25, 0.7611], ["S", "2e", 0.7389, 0.25, 0.1653]], "relaxed_in": "r²SCAN+rVV10", "starting_structure": "a guess, made by putting other elements into another crystal's structure, and relaxing or resizing it with learned potentials"}, "values": {"refractive_index_at_long_wavelengths": 3.63, "electronic_permittivity": 13.2, "refractive_index_at_589_nm": 4.19, "refractive_index_at_589_nm_by_polarisation": {"nearly perpendicular to the ab plane": 3.47, "at 5° from a": 4.09, "along b": 4.88}, "birefringence_at_long_wavelengths": 0.795, "birefringence_at_589_nm": 1.419, "abbe_number": null, "onset_of_direct_absorption_at_1_per_μm_eV": 0.78, "onset_above_band_gap_eV": 0.28, "onset_of_direct_absorption_at_10_per_μm_eV": 2.0, "direct_absorption_at_589_nm_per_μm": 12, "efficiency_of_an_ideal_solar_cell_0.5_μm_thick_by_direct_absorption_percent": 11.6}, "ground_state": {"method": "r²SCAN+rVV10", "program": "dft", "energy_above_hull_meV_per_atom": 77, "magnetic_order": "none"}, "notes_on_the_results": {"notes": ["Every transition is moved up by 0.33 eV, which makes the least direct gap 0.76 eV, as in HSE06. The band gap in HSE06 is 0.49 eV, and without phonons nothing is absorbed between the two.", "The transition across r²SCAN+rVV10's least direct gap, at a point near k = (0.09, 0, −0.15), is weak: its Kane energy 2|p|²/m is 0.76 eV, as a mean over polarisations. The first transition at that point whose mean Kane energy is 1 eV or more lies 1.37 eV higher.", "Some polarisation reaches 1 per μm at 0.76 eV, and at 1.24 eV all of them do, a spread of 0.48 eV. The first polarisation lies at 40° from a and the last at 29° from c, 86° apart.", "Up to 8 eV, the mean ε₂, smoothed by 0.1 eV, has peaks of 18 at 3.0 eV and 19 at 3.8 eV.", "Light of 589 nm lies above the direct gap, so the index there is the real part of a complex one, which we haven't tested and which can change fast with the wavelength. The mean index rises by 0.5676 from 656 to 486 nm, for an Abbe number of 5.6, which doesn't count, since the crystal absorbs at or near those wavelengths.", "Sunlight (AM1.5G) offers 66.8 mA/cm² above the band gap of 0.49 eV, of which a film 500 nm thick on a mirror, with no reflection at its front, absorbs 54.2 by direct transitions. With only the radiative loss of a perfect absorber with that gap, a film's efficiency would be 11.6%.", "The onsets share the error of HSE06's gap. In our tests on 27 semiconductors to which it gave under 1 eV, HSE06 missed the measured gap by 0.2 eV on average.", "The remaining notes are on the crystal's structure and ground state.", "In r²SCAN+rVV10, a gap as narrow as this crystal's is often half the real one, or less."]}, "run_times": {"this_property": ["HSE06 single point with band energies, 3 runs (24 atoms, 30 k-points): from 41 s (bands at 4 k-points) to 55 s (bands at 9 k-points) on 32 vCPUs (AMD EPYC), summing to 2.5 min.", "r²SCAN+rVV10 single point with independent-particle optics (24 atoms, 60 k-points, 30-point k-mesh for the optics, 217 bands, k·p interpolation between the k-points): 42 s on 16 vCPUs (AMD EPYC).", "r²SCAN+rVV10 single point with independent-particle optics (24 atoms, 60 k-points, 1 k-point for the optics, 30 empty bands): 24 s on 16 vCPUs (AMD EPYC).", "Together these used 97 vCPU-minutes."]}}